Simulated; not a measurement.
{"formula": "La3AlVS7", "space_group": "P6_3", "property": "band gap and magnetic moments under pressure", "method": {"name": "r²SCAN, from cells of slightly less and more volume with the shape and atoms relaxed, at 0 K", "program": "dft", "known_error": "In our tests of r²SCAN on nine mostly stiff crystals without moments, the gap's dE/d ln V was on average 1.0 eV from the measured one and its dE/dP 7 meV per GPa, though a soft crystal's error per GPa can be many times that, and those tests say nothing of a magnet's slopes."}, "notes": ["The remaining notes are on the crystal's structure and ground state.", "r²SCAN can choose the wrong magnetic order, or give one to a crystal that really has none."], "caution": "The crystal's structure or ground state is in some doubt; see the notes after the results.", "structure": {"cell": {"a": 10.173, "c": 6.148}, "sites": [["La", "6c", 0.144, 0.3753, 0], ["Al", "2b", "1/3", "2/3", 0.4225], ["V", "2a", 0, 0, 0.3128], ["S", "2b", "1/3", "2/3", 0.7837], ["S", "6c", 0.0894, 0.2274, 0.5653], ["S", "6c", 0.1008, 0.5798, 0.2787]], "relaxed_in": "r²SCAN", "starting_structure": "a calculated one from the Materials Project"}, "values": {"gap_slope_with_pressure_meV_per_GPa": 21.9, "gap_slope_with_log_volume_eV": -1.28, "least_direct_gap_slope_with_log_volume_eV": -1.32, "log_moment_slope_with_log_volume": 0.18, "hydrostatic_bulk_modulus_GPa": 58.4}, "ground_state": {"method": "r²SCAN", "program": "dft", "energy_above_hull_meV_per_atom": 0, "band_gap_eV": 1.56, "magnetic_order": "antiferromagnetic"}, "notes_on_the_results": {"notes": ["With 2% less and more volume (steps of 0.02 in ln V), and the shape and atoms relaxed, in the same magnetic order, the pressure changes by +1.21 and −1.13 GPa, which is a bulk modulus of 58.4 GPa. Each 1% of volume changes a by 0.22% and c by 0.56%.", "The r²SCAN gap changes by +28 meV when squeezed and by −23 meV when stretched, so dE/d ln V is −1.28 eV and dE/dP is 21.9 meV per GPa.", "The least direct gap changes by +28 meV when squeezed and by −24 meV when stretched, so its dE/d ln V is −1.32 eV and its dE/dP is 22.5 meV per GPa.", "The integral of the spin density's size, which is 0.25 μB per atom, changes by −0.38% when squeezed and by +0.35% when stretched, so d ln m/d ln V is 0.18.", "The remaining notes are on the crystal's structure and ground state.", "Without a U, the gap in r²SCAN of a compound with moments on an open d shell can be several times too narrow."]}, "run_times": {"this_property": ["r²SCAN relaxation in a fixed cell, 7 runs (24 atoms, 96 k-points, spin-polarised): from 42 s (1 step) to 2.2 min (5 steps) on 16 vCPUs (AMD EPYC), summing to 10 min.", "r²SCAN single point with band energies, 3 runs (24 atoms, 96 k-points, bands at 42 k-points, spin-polarised): 62 to 72 s each on 16 vCPUs (AMD EPYC), summing to 3.3 min.", "Together these used 3.6 vCPU-hours."]}}